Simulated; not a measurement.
{"formula": "NbGaSb", "space_group": "P4/nmm", "property": "Bader charges", "method": {"name": "r²SCAN, with Bader's analysis of the density", "program": "our DFT code", "known_error": "In our tests on over 100 crystals, our DFT code's and VASP's mean charges of an element differed by 0.01 e in the median, and by about 0.3 e at most, in perchlorates, where our DFT code's match a calculation with all the electrons."}, "notes": ["A Bader charge is not an oxidation state: in a salt it's usually smaller, and in an alloy it also counts how the atoms share the space.", "Our own script averages the atoms' charges, and gives any maximum of the density on a bond between two like atoms of a non-metal or metalloid to those atoms.", "Electrons between the atoms, as in an electride, count as an atom's unless the density has a maximum there.", "The values leave out spin–orbit coupling."], "structure": {"origin_choice": 2, "cell": {"a": 3.717, "c": 8.379}, "sites": [["Nb", "2c", 0.25, 0.25, 0.2543], ["Ga", "2a", 0.75, 0.25, 0], ["Sb", "2c", 0.25, 0.25, 0.6182]], "relaxed_in": "r²SCAN", "starting_structure": "a calculated one from the Alexandria database"}, "values": {"mean_charges_e": {"Nb": 0.9, "Ga": -0.32, "Sb": -0.58}, "mean_basin_volumes_Å3": {"Nb": 15.9, "Ga": 17.4, "Sb": 24.6}}, "ground_state": {"method": "r²SCAN", "program": "our DFT code", "energy_above_hull_meV_per_atom": 40, "magnetic_order": "none"}, "run_times": {"this_property": ["Our DFT code, r²SCAN single point with Bader charges (6 atoms, 768 k-points): 19 s on 4 vCPUs (AMD EPYC)."]}}